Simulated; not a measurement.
{"formula": "InGa8Al2", "space_group": "C2/m", "property": "optical response and colour of a metal", "method": {"name": "r²SCAN", "program": "dft", "known_error": "In our tests on 21 metals, its reflectance near 633 nm missed the measured one by 4 percentage points in the median, but by 19 to 28 in copper, TiN and AuAl₂, and in an earlier test by 38 in VN."}, "notes": ["The spectrum is that of independent particles, without local fields or spin–orbit coupling. The free electrons' damping isn't calculated, but taken as 0.1 eV. The transitions between bands are smeared by 0.1 eV, and their lifetimes, which would smooth peaks and dips, are left out.", "A reflectance is a flat surface's at normal incidence, and the colour is that of its mirror reflection in daylight. They and ε are means over polarisations. The film is free-standing and has that mean ε, and the sunlight is AM1.5G. The sphere is far smaller than the wavelength, and a value for a range is a mean over photon energy.", "The lowest plasmon is taken as the first energy at which ε₁ rises through zero with an ε₂ under 2, or under 5 if that zero is sharp. The strongest peak of energy loss can lie far higher. Over 8 eV ε₁ often grazes zero, so the plasmon can be many eV wide, and another zero could have counted. Its energy hasn't been tested against measurement."], "values": {"unscreened_plasma_energy_of_free_electrons_eV": 6.68, "least_unscreened_plasma_energy_over_polarisations_eV": 6.51, "polarisation_of_plasmon_and_onset": "none, as they are those of the mean ε", "lowest_plasmon_eV": 13.55, "interband_onset_eV": null, "reflectance_percent": {"450 nm": 81, "550 nm": 80, "633 nm": 79, "650 nm": 79}, "permittivity_at_633_nm": {"ε1": -31, "ε2": 37}, "interband_ε2": {"0.5 eV": 168, "0.75 eV": 102, "1 eV": 76, "1.25 eV": 64, "1.5 eV": 51, "2 eV": 35, "3 eV": 12, "5 eV": 2.6}, "plasmonic_quality_−ε1/ε2_at_633_nm": 0.84, "colour_CIELAB": {"L*": 92, "a*": -1, "b*": -1, "C*": 1}, "sunlight_absorbed_by_an_opaque_piece_percent": 19, "daylight_through_a_10_nm_film_percent": 9, "width_of_hyperbolic_range_eV": 0.0, "absorption_of_a_small_sphere_in_water_um2_per_um3": {"400 to 700 nm": 5.7, "700 to 1350 nm": 1.8}, "mean_interband_ε2_from_800_to_2500_nm": 85}, "structure": {"cell": {"a": 9.052, "b": 9.438, "c": 5.759, "beta": 118.47}, "sites": [["In", "2a", 0, 0, 0], ["Ga", "4g", 0, 0.2964, 0], ["Ga", "4i", 0.3165, 0, 0.0509], ["Ga", "8j", 0.189, 0.1354, 0.5606], ["Al", "4h", 0, 0.3546, 0.5]], "relaxed_in": "r²SCAN", "starting_structure": "a calculated one from the Alexandria database"}, "ground_state": {"method": "r²SCAN", "program": "dft", "energy_above_hull_meV_per_atom": 109, "magnetic_order": "none"}, "notes_on_the_results": {"notes": ["The free electrons' plasma energy is 6.68 eV (7.0 at 40° from c, 6.5 along b and 6.5 at 11° from a). With the transitions between bands, the lowest plasmon lies at 13.55 eV, where the mean ε₁ rises through zero and ε₂, with the free electrons' part, is 0.12.", "The mean ε₂ of the transitions between bands is already over 1 at 0.3 eV, the lowest energy that is looked at, so no onset is given. A clear window, in which it stays under 1 just above the plasmon, is looked for only where the plasmon lies under 5 eV.", "At 633 nm, depending on the polarisation, the reflectance runs from 77 to 82%, a contrast of 6 points by the unrounded values.", "The absorption of a small sphere of it in water has no strong, clear peak between 0.5 and 5 eV, but rises to 52 μm² per μm³ by 5 eV. The sphere's plasmon needs ε₁ near −3.5 and a small ε₂."]}, "run_times": {"this_property": ["r²SCAN single point with independent-particle optics (11 atoms, 288 k-points, 144-point k-mesh for the optics, 126 bands, k·p interpolation between the k-points): 65 s on 16 vCPUs (AMD EPYC)."]}}